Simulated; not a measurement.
{"formula": "NaMgF3", "space_group": "Pnma", "property": "relaxed structure and ground state", "method": {"name": "revPBE+D3", "program": "dft", "in_general": "The crystal is relaxed with density functional theory in a plane-wave PAW code, using revPBE+D3, with spin. That is revPBE, a GGA functional, with the D3(BJ) correction for dispersion forces. DFT starts from a learned potential's guess (PET-MAD or PET-OMat) where that lies near the starting structure, and from the starting structure too where the guess goes far. A few collinear magnetic orders are tried wherever a moment survives, and the relaxation keeps the starting symmetry unless such an order lowers it. All this is at 0 K, for perfectly ordered crystals, without zero-point energy, spin–orbit coupling or a Hubbard U."}, "values": {"volume_Å3_per_atom": 11.62, "density_g_per_cm3": 2.98, "formation_energy_eV_per_atom": -3.232, "band_gap_eV": 7.1, "least_direct_gap_eV": 7.1, "magnetic_order": "none"}, "structure": {"cell": {"a": 5.554, "b": 7.741, "c": 5.403}, "sites": [["Na", "4c", 0.0483, 0.25, 0.4883], ["Mg", "4a", 0, 0, 0], ["F", "4c", 0.4703, 0.25, 0.5934], ["F", "8d", 0.2035, 0.5486, 0.7006]], "relaxed_in": "revPBE+D3", "starting_structure": "a measured one from the Crystallography Open Database", "before_relaxation": {"space_group": "Pnma", "cell": {"a": 5.489, "b": 7.669, "c": 5.362}, "sites": [["Na", "4c", 0.044, 0.25, 0.4906], ["Mg", "4a", 0, 0, 0], ["F", "4c", 0.4727, 0.25, 0.5863], ["F", "8d", 0.2041, 0.547, 0.703]]}}, "measured": ["Measured at 300 K: a = 5.489 Å, b = 7.669 Å and c = 5.362 Å (Mitchell et al., Physics and Chemistry of Minerals, 2007; COD 9010943). The relaxed volume is 2.9% larger. In the measured cell, the relaxed fractional coordinates put every atom within 0.04 Å of its measured place."], "notes_on_the_results": {"notes": ["Relaxed NaMgF₃: space group Pnma, 20 atoms in the primitive cell, 11.62 Å³ per atom, 2.98 g/cm³", "Neighbours: Na has 8 F at 2.30 to 2.72 Å [2 more F at 3.17 to 3.26 Å]. Mg has 6 F at 2.01 Å [MgF₆ octahedron]. F1 has 2 Mg at 2.01 Å (149° apart) and 2 Na at 2.30 and 2.41 Å. F2 has 2 Mg at 2.01 Å (149° apart) and 3 Na (1 at 2.33, 1 at 2.60 and 1 at 2.72 Å). The shortest Na–Mg distance is 3.17 Å, Na–Na 3.79 Å and Mg–Mg 3.87 Å.", "Formation energy: −3.232 eV per atom, from bcc Na (space group Im-3m), hcp Mg (space group P6_3/mmc) and F₂ molecules.", "Magnetism: no moments survive from a start with parallel spins.", "Band gap (revPBE+D3): 7.10 eV, direct, at Γ. The valence bands are as high at a point near k = (0, 0.25, 0), to within 0.01 eV. Here k is in the reciprocal axes of the conventional cell."]}, "run_times": {"this_calculation": ["The learned potential PET-MAD, first guess at the structure, which DFT may not use (20 atoms): 10 s on 4 vCPUs (AMD EPYC).", "revPBE+D3 single point, 2 runs (20 atoms): 7 s (36 k-points, spin-polarised) and 7 s (180 k-points) on 4 vCPUs (AMD EPYC).", "revPBE+D3 relaxation (20 atoms, 36 k-points, 7 steps): 20 s on 4 vCPUs (AMD EPYC).", "revPBE+D3 single point with band energies, 2 runs (20 atoms, 36 k-points): 4 s (bands at 11 k-points) and 12 s (bands at 73 k-points) on 4 vCPUs (AMD EPYC).", "s-dftd3, D3 dispersion energies at several volumes (20 atoms): 1 s on 4 vCPUs (AMD EPYC).", "Together these used 4.1 vCPU-minutes."]}}